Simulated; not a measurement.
{"formula": "ScVFe", "space_group": "Imma", "property": "plasma frequency and Fermi velocity", "method": {"name": "r²SCAN", "program": "The DFT code and BoltzTraP2 26.3.1", "known_error": "In our tests on 28 metals, its plasma frequencies missed the measured ones by 13% in the median and were mostly too high, most of all in the magnets Fe and FeSn, at 1.7 and 2.6 times the measured."}, "notes": ["BoltzTraP2 interpolated the bands from 343 irreducible k-points. The sums over the Fermi surface are at 300 K, without spin–orbit coupling. The plasma frequency is Drude's, unscreened. All electrons are taken to have one mean free path λ, which isn't calculated. Correlations that make electrons heavier are left out.", "These are the figures of the magnetic order that is given, and can change much with that order.", "The remaining notes are on the crystal's structure and ground state.", "r²SCAN puts the magnetic metals Cr, Fe and Co too low in energy beside many of their compounds, so one that has been made can seem unstable, most of all where that element is among its competing phases.", "r²SCAN can give a metal moments that are too large, or that the real one lacks, and can choose the wrong order."], "values": {"plasma_frequency_eV": 2.81, "rms_fermi_velocity_1e5_m_per_s": 3.11, "resistivity_times_mean_free_path_1e-16_ohm_m2": 21.2, "lowest_plasma_frequency_eV": 2.59, "highest_plasma_frequency_eV": 2.93, "resistivity_times_mean_free_path_along_best_axis_1e-16_ohm_m2": 18.9, "resistivity_times_mean_free_path_along_worst_axis_1e-16_ohm_m2": 25.9, "spin_polarisation_of_current_percent": 30}, "structure": {"cell": {"a": 5.142, "b": 5.183, "c": 7.148}, "sites": [["Sc", "4e", 0, 0.25, 0.628], ["V", "4c", 0.25, 0.25, 0.25], ["Fe", "4a", 0, 0, 0]], "relaxed_in": "r²SCAN", "starting_structure": "a calculated one from the Alexandria database"}, "ground_state": {"method": "r²SCAN", "program": "dft", "energy_above_hull_meV_per_atom": 39, "magnetic_order": "ferrimagnetic"}, "notes_on_the_results": {"notes": ["The plasma frequency is 2.93 eV along a, 2.89 along b and 2.59 along c, with a root mean square of 2.81.", "The resistivity times λ is 18.9 × 10⁻¹⁶ Ω m² along b, 20.0 along a and 25.9 along c, with a harmonic mean of 21.2.", "The mean plasma frequency is 2.27 eV for the majority spin and 1.66 eV for the minority spin, which add in squares. In these sums the two spins have 0.22 and 0.28 states per eV and atom, with root-mean-square velocities of 3.81 and 2.45 × 10⁵ m/s. With one relaxation time, the current's spin polarisation is 30%, in favour of the majority spin."]}, "run_times": {"this_property": ["r²SCAN single point with band energies, 3 runs (6 atoms, 10×10×10 k-mesh, spin-polarised): from 14 s (bands at 125 k-points) to 20 s (bands at 320 k-points) on 16 vCPUs (AMD EPYC), summing to 50 s.", "BoltzTraP2, band interpolation and Boltzmann transport, 2 runs (6 atoms, 15 bands): 10 s (125 irreducible k-points) and 12 s (343 irreducible k-points) on 4 vCPUs (AMD EPYC).", "Together these used 15 vCPU-minutes."]}}